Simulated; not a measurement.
{"material": "amorphous Hf₀.₇Si₀.₃O₂ on Ge", "family": "amorphous insulators on silicon, germanium and other cubic channels", "design": {"channel": "Ge", "host": "Hf", "guest": "Si", "share": 0.3, "nitrogen": 0}, "what": "one cell of amorphous Hf₀.₇Si₀.₃O₂", "formula": "Hf24O68Si10", "method": "Quenched from the melt with the learned potential PET-MAD, which also gave the vibrations, and relaxed with its cell in r²SCAN (our DFT code). The gap with vibrations is from one snapshot, so its difference from the gap at rest is noisy. A gap is at Γ. It passes over one filled level for every 20 anions, and up to as many empty ones that are spread over fewer than ten atoms. The optical permittivity is from r²SCAN in VASP.", "check_against_measurements": {"summary": "This method failed its check, against internal photoemission from one group on 12 channels and photoemission from seven groups on silicon. Between channels, a change in the insulator's conduction edge over the channel's valence edge was 0.68 eV off (root mean square), where 0.5 was allowed and predicting no change gives 0.70. A change of insulator was 0.69 eV off for electrons, against 0.64, and 0.87 for holes, against 0.92. Without silica, both were about twice as far off as predicting no change. Against internal photoemission, the conduction edges of insulators other than silica lay 0.5 eV too low on silicon, on average, and 0.5 eV too high on germanium. Barriers for holes were 0.7 eV too high on average, and Al₂O₃'s and HfO₂'s on silicon 0.9 to 2.3 eV too high. Nine of the alloy channels weren't compared, SiGe among them. The channel's gap, which the barrier for electrons subtracts, is unchecked, as are the density, the permittivity and the bonds.", "properties": {}}, "caveats": ["By our own rule, a cell is partly crystallised if its cations' strongest Bragg peak is over half a perfect crystal's. Glassy ones have 0.15 to 0.4 of it, and some lie between.", "The hybrid's gaps of these glasses can miss those of real films by about 2 eV either way. Silica's is 9.9 eV against a measured 8.9 (Afanas'ev and Stesmans, 2000)."], "quench_ps": 14.1, "partly_crystallised": false, "density_g_cm3": 6.469, "optical_permittivity_zz": 3.303, "gap_ev": {"r2scan": 4.989, "hse06": 6.072, "dielectric_dependent_pbe0": 7.329, "dielectric_dependent_pbe0_with_vibrations": 7.135}, "cations": {"Hf": {"anions_around": 5.875, "median_bond_angstrom": 2.081}, "Si": {"anions_around": 4.0, "median_bond_angstrom": 1.624}}, "largest_force_left_ev_angstrom": 0.035, "structure_from_learned_potential": {"lattice_angstrom": [[11.314, 0.0, 0.0], [0.0, 11.314, 0.0], [0.0, 0.0, 11.314]], "sites_fractional": [["Hf", 0.8775, 0.3926, 0.2653], ["O", 0.9014, 0.1257, 0.0391], ["Hf", 0.9685, 0.7157, 0.5842], ["O", 0.3971, 0.7454, 0.2525], ["Si", 0.1, 0.929, 0.6713], ["O", 0.7675, 0.2515, 0.8947], ["O", 0.3257, 0.8891, 0.063], ["Hf", 0.8451, 0.9795, 0.5011], ["O", 0.5254, 0.84, 0.8623], ["O", 0.4348, 0.3137, 0.1497], ["O", 0.5598, 0.9021, 0.2268], ["Hf", 0.3821, 0.9301, 0.2269], ["O", 0.0962, 0.0246, 0.076], ["O", 0.1105, 0.9814, 0.8021], ["O", 0.3405, 0.5587, 0.5386], ["Hf", 0.0321, 0.0898, 0.9181], ["Si", 0.4734, 0.1919, 0.0815], ["Hf", 0.5657, 0.7029, 0.2343], ["Hf", 0.3734, 0.7526, 0.9491], ["Hf", 0.3996, 0.4083, 0.6099], ["O", 0.8632, 0.7978, 0.4584], ["O", 0.388, 0.2801, 0.4998], ["O", 0.4312, 0.0522, 0.6618], ["O", 0.4776, 0.3369, 0.7504], ["O", 0.1378, 0.7887, 0.6648], ["O", 0.4398, 0.2093, 0.9436], ["O", 0.5252, 0.5205, 0.2174], ["O", 0.709, 0.4742, 0.3599], ["O", 0.8818, 0.0652, 0.8228], ["Hf", 0.9227, 0.7438, 0.2948], ["O", 0.1758, 0.7696, 0.9472], ["Si", 0.8593, 0.6538, 0.8776], ["Si", 0.6975, 0.9266, 0.2663], ["Hf", 0.4012, 0.2215, 0.3356], ["O", 0.5592, 0.5135, 0.5904], ["O", 0.2132, 0.877, 0.2696], ["O", 0.3272, 0.7868, 0.4698], ["Hf", 0.1889, 0.3885, 0.8966], ["Hf", 0.7666, 0.1551, 0.7373], ["O", 0.4014, 0.1031, 0.1699], ["Hf", 0.727, 0.477, 0.5386], ["O", 0.9291, 0.6681, 0.0025], ["O", 0.3538, 0.6221, 0.0546], ["Hf", 0.0277, 0.5475, 0.0926], ["O", 0.0165, 0.3389, 0.6427], ["O", 0.1882, 0.9942, 0.58], ["O", 0.2667, 0.5267, 0.2947], ["O", 0.8156, 0.5173, 0.8663], ["Si", 0.9007, 0.2941, 0.5712], ["Hf", 0.3515, 0.9556, 0.5393], ["O", 0.2497, 0.3002, 0.2963], ["O", 0.7759, 0.3302, 0.6443], ["O", 0.083, 0.5697, 0.6407], ["O", 0.9649, 0.9072, 0.6233], ["O", 0.6999, 0.9728, 0.3993], ["Si", 0.1772, 0.4159, 0.3373], ["O", 0.7124, 0.3822, 0.1645], ["O", 0.1585, 0.413, 0.4786], ["O", 0.6104, 0.1617, 0.0895], ["Hf", 0.1452, 0.6724, 0.8008], ["Hf", 0.7352, 0.0828, 0.9988], ["O", 0.7054, 0.9117, 0.9967], ["O", 0.5571, 0.306, 0.3362], ["O", 0.8325, 0.5991, 0.58], ["O", 0.0654, 0.7025, 0.4211], ["O", 0.7416, 0.787, 0.2489], ["O", 0.7729, 0.0185, 0.1859], ["O", 0.0552, 0.4393, 0.2703], ["Hf", 0.3474, 0.471, 0.1292], ["O", 0.2303, 0.4033, 0.7055], ["Hf", 0.1375, 0.8515, 0.1035], ["Hf", 0.759, 0.3985, 0.9795], ["O", 0.3593, 0.4175, 0.9373], ["Hf", 0.467, 0.6782, 0.5397], ["O", 0.9736, 0.8694, 0.1826], ["Hf", 0.2273, 0.7068, 0.3405], ["O", 0.9213, 0.2279, 0.2579], ["O", 0.1816, 0.4345, 0.0748], ["O", 0.0882, 0.529, 0.8955], ["Si", 0.6143, 0.4155, 0.2653], ["O", 0.1093, 0.2395, 0.8933], ["O", 0.635, 0.081, 0.8393], ["Si", 0.4746, 0.3417, 0.8908], ["O", 0.7071, 0.0129, 0.6362], ["O", 0.116, 0.6849, 0.1855], ["O", 0.3845, 0.0409, 0.3867], ["O", 0.7339, 0.7268, 0.8689], ["O", 0.8861, 0.1524, 0.579], ["O", 0.5838, 0.4063, 0.9528], ["O", 0.4885, 0.8366, 0.6172], ["Hf", 0.9487, 0.0631, 0.2054], ["O", 0.881, 0.3725, 0.4546], ["O", 0.9157, 0.4115, 0.077], ["Hf", 0.5609, 0.9636, 0.7252], ["O", 0.9528, 0.0156, 0.3746], ["O", 0.3215, 0.6699, 0.8019], ["O", 0.5726, 0.6847, 0.4077], ["Si", 0.6394, 0.7987, 0.9476], ["O", 0.5636, 0.7239, 0.0442], ["O", 0.9489, 0.7033, 0.7749], ["Si", 0.1197, 0.4355, 0.6138], ["O", 0.8971, 0.5853, 0.2311]]}, "structure_after_r2scan": {"lattice_angstrom": [[11.249, -0.144, 0.133], [-0.144, 11.396, -0.044], [0.133, -0.044, 11.322]], "sites_fractional": [["Hf", 0.8761, 0.3916, 0.2655], ["O", 0.9047, 0.1265, 0.041], ["Hf", 0.9695, 0.7162, 0.5839], ["O", 0.395, 0.7476, 0.2484], ["Si", 0.1027, 0.9295, 0.6719], ["O", 0.7739, 0.2494, 0.8963], ["O", 0.3302, 0.8867, 0.0622], ["Hf", 0.8475, 0.9772, 0.5028], ["O", 0.5288, 0.8362, 0.8617], ["O", 0.4374, 0.3135, 0.1474], ["O", 0.5614, 0.9026, 0.2285], ["Hf", 0.3846, 0.9327, 0.2255], ["O", 0.0987, 0.025, 0.074], ["O", 0.111, 0.9811, 0.8031], ["O", 0.3371, 0.5557, 0.5433], ["Hf", 0.0342, 0.0903, 0.9189], ["Si", 0.476, 0.1923, 0.08], ["Hf", 0.5628, 0.703, 0.2333], ["Hf", 0.3753, 0.7479, 0.9509], ["Hf", 0.3967, 0.4077, 0.6097], ["O", 0.8632, 0.7977, 0.4607], ["O", 0.3788, 0.2817, 0.4973], ["O", 0.4365, 0.0524, 0.6602], ["O", 0.4718, 0.3356, 0.7482], ["O", 0.1405, 0.7914, 0.6654], ["O", 0.4429, 0.2057, 0.9424], ["O", 0.5245, 0.5207, 0.2196], ["O", 0.7066, 0.4741, 0.3633], ["O", 0.8814, 0.0638, 0.8274], ["Hf", 0.9218, 0.7426, 0.2959], ["O", 0.1782, 0.7685, 0.9472], ["Si", 0.8604, 0.6523, 0.8788], ["Si", 0.6989, 0.9246, 0.2684], ["Hf", 0.396, 0.2227, 0.3345], ["O", 0.5571, 0.5143, 0.5894], ["O", 0.2138, 0.8798, 0.2685], ["O", 0.3271, 0.7857, 0.4686], ["Hf", 0.1872, 0.3916, 0.8962], ["Hf", 0.7698, 0.1522, 0.7404], ["O", 0.3992, 0.1031, 0.1666], ["Hf", 0.7252, 0.4733, 0.5415], ["O", 0.9284, 0.6688, 0.0034], ["O", 0.3562, 0.616, 0.0536], ["Hf", 0.0276, 0.5505, 0.0905], ["O", 0.0089, 0.3461, 0.6445], ["O", 0.1937, 0.9959, 0.581], ["O", 0.2644, 0.5314, 0.2943], ["O", 0.8177, 0.5155, 0.868], ["Si", 0.8965, 0.2948, 0.5716], ["Hf", 0.3564, 0.9553, 0.5382], ["O", 0.2497, 0.308, 0.2907], ["O", 0.7701, 0.3268, 0.646], ["O", 0.0851, 0.5734, 0.6388], ["O", 0.9682, 0.9073, 0.6226], ["O", 0.7031, 0.9691, 0.402], ["Si", 0.1747, 0.4195, 0.337], ["O", 0.7103, 0.3851, 0.1646], ["O", 0.154, 0.4123, 0.4779], ["O", 0.6129, 0.1618, 0.0891], ["Hf", 0.1476, 0.6739, 0.7987], ["Hf", 0.7387, 0.0806, 0.999], ["O", 0.7096, 0.9099, 0.994], ["O", 0.5525, 0.3075, 0.3359], ["O", 0.8334, 0.596, 0.5786], ["O", 0.0637, 0.7034, 0.4201], ["O", 0.741, 0.7864, 0.2498], ["O", 0.7745, 0.0169, 0.1865], ["O", 0.0528, 0.4413, 0.2722], ["Hf", 0.3459, 0.4664, 0.1292], ["O", 0.2256, 0.4063, 0.7052], ["Hf", 0.1392, 0.8547, 0.1029], ["Hf", 0.7607, 0.3957, 0.9803], ["O", 0.3587, 0.4102, 0.9391], ["Hf", 0.4623, 0.6782, 0.5428], ["O", 0.9749, 0.8712, 0.1876], ["Hf", 0.227, 0.7104, 0.3367], ["O", 0.9194, 0.2294, 0.2545], ["O", 0.1787, 0.4375, 0.0737], ["O", 0.089, 0.5316, 0.8953], ["Si", 0.6123, 0.4182, 0.267], ["O", 0.1086, 0.2416, 0.8917], ["O", 0.6352, 0.0792, 0.8423], ["Si", 0.4745, 0.3377, 0.8886], ["O", 0.7102, 0.0085, 0.6388], ["O", 0.1146, 0.6886, 0.1843], ["O", 0.3862, 0.0419, 0.3853], ["O", 0.7351, 0.722, 0.8689], ["O", 0.8876, 0.1535, 0.5809], ["O", 0.5861, 0.4024, 0.9474], ["O", 0.4858, 0.8373, 0.6183], ["Hf", 0.9503, 0.0647, 0.2058], ["O", 0.8755, 0.3689, 0.4544], ["O", 0.9167, 0.4123, 0.077], ["Hf", 0.5601, 0.963, 0.7263], ["O", 0.9545, 0.0225, 0.3757], ["O", 0.3248, 0.6683, 0.8005], ["O", 0.5642, 0.6863, 0.4059], ["Si", 0.6415, 0.797, 0.9457], ["O", 0.5636, 0.7239, 0.044], ["O", 0.951, 0.703, 0.7754], ["Si", 0.1175, 0.4392, 0.6138], ["O", 0.8964, 0.5845, 0.2325]]}, "run_times": ["r²SCAN and HSE06 on the channel's crystal in our DFT code (8 atoms): 44 s on 16 vCPUs (Intel Xeon).", "melt, quench and vibrations of the glass with PET-MAD, 6 runs (102 atoms): 1,969 to 2,621 s each on 4 vCPUs (AMD EPYC).", "r²SCAN relaxation of the glass in our DFT code, 6 runs (102 atoms): 174 to 953 s each on 16 vCPUs (AMD EPYC, Intel Xeon).", "levels of the glass in our DFT code, once with HSE06 and twice with dielectric-dependent PBE0, 6 runs (102 atoms): 341 to 704 s each on 16 vCPUs (AMD EPYC, Intel Xeon).", "melt and quench of the insulator on the channel with PET-MAD, 10 runs (233 atoms): 659 to 1,211 s each on 16 vCPUs (AMD EPYC, Intel Xeon).", "r²SCAN relaxation of the stack in our DFT code, 10 runs (233 atoms): 395 to 790 s each on 16 vCPUs (Intel Xeon)."]}